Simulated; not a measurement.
{"title": "H₂O breaking the Si–O back bond of (*N)(*O)₂Si(OH), on amorphous Si₂N₂O with 1.7 NH₂, 3.4 OH and 3.4 NH per nm², at site 2", "sort": "cleavage of a back bond", "process": "chemical etching, by neutral molecules or atoms in a vacuum, with no ions, light or solvent", "equation": "(*N)(*O)₂Si(OH) + H₂O(g) → (*N)(*O)Si(OH)₂ + *OH", "notation": "A star marks an atom that is bound to the rest of the solid, a dot a dangling bond, and (g) one molecule or atom in the gas.", "surface": "amorphous Si₂N₂O with 1.7 NH₂, 3.4 OH and 3.4 NH per nm². On the reacting Si atom, OH took the place of NH₂. The values are those of this slab's site 2 alone, and a glass's other sites can differ widely, even with the same formula.", "molecules": ["H₂O, water"], "series": [{"series": "A molecule breaks one of a surface atom's bonds (the etchant: H₂O; the surface: amorphous Si₂N₂O with 1.7 NH₂, 3.4 OH and 3.4 NH per nm²; the site: 2; the bond: to *O (a back bond); the atom's end groups: (OH); the atom's bonds to the solid: 3)", "what_changes": "the proton's relay", "here": "none"}, {"series": "A molecule breaks one of a surface atom's bonds (the etchant: H₂O; the proton's relay: none; the surface: amorphous Si₂N₂O with 1.7 NH₂, 3.4 OH and 3.4 NH per nm²; the site: 2; the atom's end groups: (OH); the atom's bonds to the solid: 3; the kind of bond: one to the solid)", "what_changes": "the bond", "here": "to *O (a back bond)"}, {"series": "A molecule breaks one of a surface atom's bonds (the etchant: H₂O; the proton's relay: none; the surface: amorphous Si₂N₂O with 1.7 NH₂, 3.4 OH and 3.4 NH per nm²; the site: 2; the bond: to *O (a back bond); the atom's bonds to the solid: 3)", "what_changes": "the atom's end groups", "here": "(OH)"}, {"series": "A molecule breaks one of a surface atom's bonds (the etchant: H₂O; the proton's relay: none; the atom's end groups: (OH); the atom's bonds to the solid: 3; the kind of bond: one to the solid)", "what_changes": "the surface and its site, and where an atom has unlike bonds the one that breaks", "here": "amorphous Si₂N₂O with 1.7 NH₂, 3.4 OH and 3.4 NH per nm²; site 2; (*N)(*O)₂Si(OH); bond to *O (a back bond)"}, {"series": "A molecule breaks one of a surface atom's bonds (the etchant: H₂O; the proton's relay: none; the surface: amorphous Si₂N₂O with 1.7 NH₂, 3.4 OH and 3.4 NH per nm²; the site: 2; the atom's end groups at first: (OH); the kind of bond: one to the solid; the earlier steps' gas: H₂O)", "what_changes": "the number of earlier steps on that atom, and where an atom has unlike bonds the one that breaks", "here": "0, (*N)(*O)₂Si(OH), bond to *O (a back bond)"}], "method": {"slab": "The slab was cut from a glass that learned NEP potentials quenched from the melt, and that r²SCAN+rVV10 relaxed to zero stress. Its lower part is held, and the cut bonds there are capped with H. The learned PET-MAD-S 1.6 annealed both the glass and the slab's top, and r²SCAN+rVV10 then chose among several forms. For this record DFT relaxed all but the 43 held atoms of the slab's 114 (Si₃₅N₃₇H₂₃O₁₉), in a periodic cell of 10.92 by 10.79 Å at 90° (1.18 nm²) that is 25 Å high. The cell's sides and the held atoms' places were set beforehand, with our DFT code, another plane-wave PAW code.", "dft": "Plane-wave PAW DFT in VASP 6.6.1, with a cutoff of 500 eV, the Γ point alone, Gaussian smearing of 0.01 eV and a dipole correction. Each gas is one molecule in a box, at the same cutoff. The PAW datasets are VASP's H_GW, N_GW_new, O_GW_new and Si, whose projectors are applied in real space on slabs. Structures were converged on r²SCAN+rVV10's own forces, to 0.03 eV/Å unless a doubt says otherwise, by our optimiser, in which a learned potential only chooses the next point. Each energy is then a single point from a fresh start, with its total moment held at a whole number. Where a closed shell on a slab had orbitals that polarise easily, or a narrow gap, a start with opposed moments was tried too, and a triplet if that won, if the gap was narrow or, in r²SCAN+rVV10, if one atom had filled and empty levels close together. A molecule with a small gap was tried at other total moments. Other methods began from r²SCAN+rVV10's moments, and on a slab kept an open shell's total. The lowest state is given, and that search can miss a lower one. The values in HSE06-D3(BJ), rev-vdW-DF2 and RPBE are such single points on r²SCAN+rVV10's structures, and not those methods' own minima or saddles. RPBE has no dispersion term, so can put a state that dispersion binds, as it does a large adsorbed molecule, far too high. Short launches in RPBE start each run, seed its spins, and print the charges of r²SCAN+rVV10's orbitals, which they then hold still. Their energies and forces, of which VASP can warn, aren't used. HSE06's exact exchange is on VASP's coarser grid (PRECFOCK = Fast), which by an estimate puts about 1% of such cases off by 0.02 to 0.05 eV, or over 10% of a small value.", "search": "Paths were searched with the potential PET-MAD (PET-MAD-S 1.6, learned from r²SCAN without spin), with D3(BJ) added. From 2 choices of reacting atoms it relaxed 179 poses with the bonds half made, tried to climb from 26 of them to saddles, and drove the bonds from 16 other starts, and found 40 paths, repeats included. 6 of the lowest paths were then tried in DFT. The record gives one that runs downhill from the gas if there is one, and otherwise the lowest, preferring those without side reactions. Each saddle has a negative curvature in DFT, and was followed down on both sides. A lower path, or another reaction altogether, may exist. Any barrier between the gas and the path's start wasn't searched for in DFT. Beside those counts, a second search from 39 new starts, with another learned potential, offered DFT two further paths. The lowest product was also sought by a second search, from new starts.", "zero_point_terms": "They are harmonic, from the vibrations of 10 atoms at and around the reacting bonds, with all the others held. DFT's are from central differences of 0.03 Å, which soften the turning of an X–H, so that a free H₂'s or HF's reads up to about 200i cm⁻¹. "}, "known_errors": ["Where 17 saddles from the same search were set against experiments, mostly for small molecules on silicon and metals, r²SCAN+rVV10's energy from the gas was off by 0.38 eV on average (70% of their mean size), and too low in 16. Against seven measured activation energies of eliminations from silanes, halodisilanes and germanes in the gas, r²SCAN+rVV10 with zero-point terms was off by 0.18 eV on average (8%), and missed our mark on the changes between like reactions (0.28 eV off, or about 100% of their mean size). On those molecules ωB97M-V (7%) and CCSD(T) (5%) met our marks. The highest step of one atom's removal didn't predict the measured activation energies of eight whole etches of Si and SiO₂, and missed our mark. Three of those, all by halogens or their atoms, had a stage for which no path to a stable product was found, and the other five were off by 0.8 eV on average (about 80%). These checks, and any counts of repeated searches, are from calculations in our DFT code, another code. The quickest 26 of 28 steps that were searched afresh in both codes had the same sort of outcome, though in one a search found only a part of the path. Their r²SCAN+rVV10 barriers and other energies differed by a mean 0.018 eV (under 2%), and by at most 0.05 eV but for two reaction energies (0.13 and 0.28 eV), whose searches probably found different products. The other 2 weren't compared.", "In a random 44 steps with a whole barrier, a harder search from another seed moved that by a mean 0.04 eV (3%), and lowered no highest saddle by over 0.05 eV, but in two it found only a barrier 0.3 or 0.5 eV (5 or 48%) higher. Of eight with a partial or stray path, it lowered one by 1.05 eV (75% of those barriers' mean). Of 11 with no barrier, it gave a saddle in one. ", "Energies are electronic ones, extrapolated to no smearing, with no zero-point, thermal or entropy terms and no spin–orbit coupling. They hold for this slab and coverage, and the slab's size wasn't varied for this case."], "doubts": ["This is one patch of 1.2 nm² of one glass, whose sites differ from each other and from other patches'. Its top has tetrahedra that share an edge, which may be unusually reactive.", "Some of these results are doubtful; see the notes after them."], "reacting_bonds": {"mechanism_searched": "The reacting Si atom gains OH, and the O atom from which it parts gains H.", "site_and_mechanism": "directly", "bonds_to_form": ["Si84–O115", "O74–H116"], "bonds_to_break": ["O115–H116", "Si84–O74"]}, "outcome": "Two saddles were found on the path.", "values": [{"quantity": "barrier", "definition": "The energy of saddle 1 less that of the adsorbed complex. It's the path's largest rise from a minimum to a later saddle. The path itself starts 0.41 eV above the latter, and no barrier between those two was calculated.", "eV": {"r²SCAN+rVV10": 1.69, "HSE06-D3(BJ)": 1.78, "rev-vdW-DF2": 1.64, "RPBE": 1.76}, "agreement": "The slab's 3 methods with dispersion span 0.14 eV, or 8% of r²SCAN+rVV10's value.", "zero_point_term_to_add_eV": {"r²SCAN+rVV10": -0.11}}, {"quantity": "saddle's energy from the gas", "definition": "The energy of saddle 1 less that of the reactants apart. It's negative where the saddle lies below the gas's level.", "eV": {"r²SCAN+rVV10": 0.68, "HSE06-D3(BJ)": 0.83, "rev-vdW-DF2": 0.7, "RPBE": 1.33}, "agreement": "The slab's 3 methods with dispersion agree on the sign, and span 0.15 eV, or 22% of r²SCAN+rVV10's value. RPBE, without dispersion, has the same sign as r²SCAN+rVV10.", "zero_point_term_to_add_eV": {"r²SCAN+rVV10": 0.03}}, {"quantity": "reverse barrier", "definition": "The energy of saddle 1 less that of the path's end. It's the largest such rise on the way back from the path's end.", "eV": {"r²SCAN+rVV10": 0.38, "HSE06-D3(BJ)": 0.42, "rev-vdW-DF2": 0.33, "RPBE": 0.54}, "agreement": "The slab's 3 methods with dispersion span 0.09 eV, or 24% of r²SCAN+rVV10's value.", "zero_point_term_to_add_eV": {"r²SCAN+rVV10": -0.06}}, {"quantity": "adsorption energy", "definition": "The energy of the adsorbed complex less that of the reactants apart. It's negative where the gas binds, before it reacts. Only places near the reacting sites were searched.", "eV": {"r²SCAN+rVV10": -1.01, "HSE06-D3(BJ)": -0.95, "rev-vdW-DF2": -0.95, "RPBE": -0.43}, "agreement": "The slab's 3 methods with dispersion agree on the sign, and span 0.06 eV, or 6% of r²SCAN+rVV10's value. RPBE, without dispersion, has the same sign as r²SCAN+rVV10.", "zero_point_term_to_add_eV": {"r²SCAN+rVV10": 0.14}}, {"quantity": "reaction energy", "definition": "The energy of the path's end less that of the reactants apart. It's negative where the step releases energy. The product is the minimum in which this path ends, and may not be the lowest.", "eV": {"r²SCAN+rVV10": 0.3, "HSE06-D3(BJ)": 0.41, "rev-vdW-DF2": 0.36, "RPBE": 0.79}, "agreement": "The slab's 3 methods with dispersion agree on the sign, and span 0.11 eV, or 37% of r²SCAN+rVV10's value. RPBE, without dispersion, has the same sign as r²SCAN+rVV10.", "zero_point_term_to_add_eV": {"r²SCAN+rVV10": 0.09}}, {"quantity": "reaction energy to the lowest product found", "definition": "The same equation's energy, to the lowest product of a separate search over sites and conformers, which a learned potential proposed and DFT relaxed. No path to that product was calculated. This case's series take this value. Its route or site: directly. In it O78 is bonded to H116 and Si76; Si84 is bonded to O74, O113, O115 and N77; O115 is bonded to H117 and Si84; H116 is bonded to O78.", "eV": {"r²SCAN+rVV10": -0.34, "HSE06-D3(BJ)": -0.32, "rev-vdW-DF2": -0.22, "RPBE": 0.24}, "agreement": "The slab's 3 methods with dispersion agree on the sign, and span 0.12 eV, or 35% of r²SCAN+rVV10's value. RPBE, without dispersion, has the opposite sign to r²SCAN+rVV10."}], "rate_constants": {"about": "log₁₀ of rates in s⁻¹ over one saddle at one site, by harmonic transition-state theory. Each takes its method's energies, and r²SCAN+rVV10's quantum vibrations of the atoms that the zero-point terms cover, with those under 50 cm⁻¹ raised to that. The spread is that of the methods with dispersion. It isn't the whole error, since tunnelling, other paths, anharmonic motion and the other atoms' entropy are left out. None is given where a barrier is too low for the theory, or from a molecule that the method binds by under 3kT. They haven't been checked against measurements, and aren't rates of growth or etching.", "tables": [{"of": "From the gas over saddle 1. It's for a free site and an ideal gas at 1 Torr, and holds while adsorbed molecules mostly desorb again. None is given where they would mostly fill the site.", "rates": [{"celsius": 250, "log10_per_second": {"r²SCAN+rVV10": -4.9, "HSE06-D3(BJ)": -6.3, "rev-vdW-DF2": -5.0, "RPBE": -11.1}, "spread_in_decades": 1.4}, {"celsius": 600, "log10_per_second": {"r²SCAN+rVV10": -2.1, "HSE06-D3(BJ)": -3.0, "rev-vdW-DF2": -2.2, "RPBE": -5.9}, "spread_in_decades": 0.9}]}, {"of": "From the adsorbed complex over saddle 1. The molecule can desorb instead, so this doesn't rank gases by how readily they react.", "rates": [{"celsius": 25, "log10_per_second": {"r²SCAN+rVV10": -14.0, "HSE06-D3(BJ)": -15.7, "rev-vdW-DF2": -13.3, "RPBE": -15.3}, "spread_in_decades": 2.4}, {"celsius": 250, "log10_per_second": {"r²SCAN+rVV10": -2.4, "HSE06-D3(BJ)": -3.4, "rev-vdW-DF2": -2.0, "RPBE": -3.1}, "spread_in_decades": 1.4}, {"celsius": 600, "log10_per_second": {"r²SCAN+rVV10": 3.8, "HSE06-D3(BJ)": 3.2, "rev-vdW-DF2": 4.1, "RPBE": 3.4}, "spread_in_decades": 0.9}]}, {"of": "Backwards from the path's end over saddle 1.", "rates": [{"celsius": 25, "log10_per_second": {"r²SCAN+rVV10": 6.7, "HSE06-D3(BJ)": 6.1, "rev-vdW-DF2": 7.5, "RPBE": 4.0}, "spread_in_decades": 1.4}, {"celsius": 250, "log10_per_second": {"r²SCAN+rVV10": 9.0, "HSE06-D3(BJ)": 8.6, "rev-vdW-DF2": 9.4, "RPBE": 7.4}, "spread_in_decades": 0.8}, {"celsius": 600, "log10_per_second": {"r²SCAN+rVV10": 10.2, "HSE06-D3(BJ)": 10.0, "rev-vdW-DF2": 10.4, "RPBE": 9.3}, "spread_in_decades": 0.4}]}]}, "states": {"about": "All of these are r²SCAN+rVV10's, unless a key names another method. An atom's number is its place in the cell, and a bonded neighbour is any atom within about 1.3 times the sum of the covalent radii, which at a saddle can be a mere contact. Energies count from the surface before the step, with any arriving gas far away. An imaginary wavenumber is from DFT's curvature along a direction that the optimiser's model gave, so its size is roughly a lower limit. Stiff vibrations are the harmonic ones above 1300 cm⁻¹, of the atoms around the reacting bonds alone. A slab's gap and edges are those of the whole thin slab at its k-points, surface states and underside included, so they aren't the material's own. Where a molecule has no bound empty level, its LUMO is a state of its box. The dipole is the whole cell's, and is positive where its positive end is on top. Bader's charges are from VASP's smooth valence density, in basins that critic2 found, and in tests lay up to 0.23 e from those of our DFT code (about 6% of Si's, and 10% of H's). ", "in_order": [{"state": "the surface before the step", "is": "a minimum", "lengths_Å": {"Si84–O74": 1.63}, "stiff_vibrations_per_cm": [3844], "bonded_neighbours_Å": {"O74": "Si84 1.63, Si60 1.65", "Si84": "O78 1.62, O74 1.63, O113 1.63, N77 1.71"}, "bader_charges_e": {"O74": -1.64, "Si84": 3.21}, "gap_eV": {"r²SCAN+rVV10": 4.45, "HSE06-D3(BJ)": 5.24}, "band_edges_from_the_vacuum_eV": {"r²SCAN+rVV10": {"highest_filled": -5.75, "lowest_empty": -1.3}, "HSE06-D3(BJ)": {"highest_filled": -6.43, "lowest_empty": -1.19}}, "dipole_e_Å": -0.22, "angles_deg": {"Si84–O74–Si60": 126}}, {"state": "the arriving gas", "is": "a molecule of H₂O", "lengths_Å": {"O115–H116": 0.96}, "stiff_vibrations_per_cm": [1629, 3778, 3882], "bonded_neighbours_Å": {"O115": "H116 0.96, H117 0.96", "H116": "O115 0.96"}, "bader_charges_e": {"O115": -1.25, "H116": 0.62}, "homo_lumo_gap_eV": {"r²SCAN+rVV10": 7.19, "HSE06-D3(BJ)": 7.95}}, {"state": "the adsorbed complex", "is": "a minimum off the path, the lowest that was found with the gas whole, which may lie at another site", "energy_eV": -1.01, "lengths_Å": {"O115–H116": 0.98, "O115–H110": 1.66, "H116–O74": 1.81}, "stiff_vibrations_per_cm": [1695, 3509, 3526, 3608], "bonded_neighbours_Å": {"O74": "Si84 1.64, Si60 1.65", "H110": "O109 0.99", "O115": "H116 0.98, H117 0.98", "H116": "O115 0.98"}, "bader_charges_e": {"O74": -1.64, "H110": 0.7, "O115": -1.34, "H116": 0.66, "sum over the atoms from the gas": 0.01}, "gap_eV": {"r²SCAN+rVV10": 4.51, "HSE06-D3(BJ)": 5.29}, "dipole_e_Å": -0.44}, {"state": "the path's start", "is": "a minimum", "energy_eV": -0.6, "lengths_Å": {"Si84–O115": 3.16, "O74–H116": 2.75, "O115–H116": 0.97, "Si84–O74": 1.64}}, {"state": "saddle 1", "is": "a saddle", "energy_eV": 0.68, "lengths_Å": {"Si84–O115": 2.01, "O74–H116": 1.07, "O115–H116": 1.44, "Si84–O74": 1.76}, "angles_deg": {"H116–O115–Si84": 72, "O74–Si84–O115": 72, "O115–H116–O74": 125, "Si84–O74–H116": 91}, "imaginary_wavenumber_per_cm": 567, "stiff_vibrations_per_cm": [2353, 3761, 3814], "bonded_neighbours_Å": {"O74": "H116 1.07, Si60 1.69, Si84 1.76", "Si84": "O113 1.64, O78 1.65, O74 1.76, O115 2.01, N77 1.77", "O115": "H117 0.96, Si84 2.01", "H116": "O74 1.07"}, "bader_charges_e": {"O74": -1.58, "Si84": 3.21, "O115": -1.35, "H116": 0.68, "sum over the atoms from the gas": -0.07}, "gap_eV": {"r²SCAN+rVV10": 4.53, "HSE06-D3(BJ)": 5.32}, "dipole_e_Å": -0.37}, {"state": "intermediate 1", "is": "a minimum", "energy_eV": 0.35, "lengths_Å": {"Si84–O115": 1.75, "O74–H116": 0.97, "O115–H116": 2.08, "Si84–O74": 1.85}}, {"state": "saddle 2", "is": "a saddle", "energy_eV": 0.41, "lengths_Å": {"Si84–O115": 1.7, "O74–H116": 0.97, "O115–H116": 2.16, "Si84–O74": 2.01}, "angles_deg": {"H116–O115–Si84": 82, "O74–Si84–O115": 77, "O115–H116–O74": 87, "Si84–O74–H116": 113}, "stiff_vibrations_per_cm": [3730, 3736, 3838], "bonded_neighbours_Å": {"O74": "H116 0.97, Si60 1.69, Si84 2.01", "Si84": "O78 1.65, O115 1.70, O113 1.72, O74 2.01, N77 1.75", "O115": "H117 0.97, Si84 1.70", "H116": "O74 0.97"}, "bader_charges_e": {"O74": -1.51, "Si84": 3.21, "O115": -1.43, "H116": 0.69, "sum over the atoms from the gas": -0.13}, "gap_eV": {"r²SCAN+rVV10": 4.45, "HSE06-D3(BJ)": 5.24}, "dipole_e_Å": -0.18}, {"state": "the path's end", "is": "a minimum", "energy_eV": 0.3, "lengths_Å": {"Si84–O115": 1.66, "O74–H116": 0.97, "O115–H116": 2.13, "Si84–O74": 2.5}, "stiff_vibrations_per_cm": [3737, 3833, 3853], "bonded_neighbours_Å": {"O74": "H116 0.97, Si60 1.64", "Si84": "O78 1.63, O115 1.66, O113 1.70, N77 1.71", "O115": "H117 0.96, Si84 1.66", "H116": "O74 0.97"}, "bader_charges_e": {"O74": -1.48, "Si84": 3.2, "O115": -1.46, "H116": 0.67, "sum over the atoms from the gas": -0.14}, "gap_eV": {"r²SCAN+rVV10": 4.18, "HSE06-D3(BJ)": 4.8}, "dipole_e_Å": 0.13}]}, "structures": {"about": "Positions in Å of the reacting groups and the atoms that hold them, with the vacuum along +z. The minima and saddles are r²SCAN+rVV10's. The slab is periodic in its plane, so two bonded atoms may be printed a cell apart.", "the path's start": "Si60 5.93 0.20 13.44; O74 6.60 1.05 14.69; N77 4.34 2.43 14.85; O78 6.76 3.73 14.86; Si84 5.95 2.39 15.37; O113 6.00 2.30 16.98; O115 8.79 2.54 16.75; H116 8.74 2.36 15.79; H117 8.77 3.54 16.81", "saddle 1": "Si60 5.85 0.13 13.36; O74 6.53 0.92 14.69; N77 4.46 2.38 14.84; O78 6.64 3.84 14.92; Si84 6.09 2.41 15.53; O113 5.67 2.32 17.11; O115 7.98 1.94 16.05; H116 7.52 0.98 15.09; H117 8.59 2.56 15.65", "saddle 2": "Si60 5.84 0.15 13.37; O74 6.55 0.96 14.68; N77 4.47 2.31 14.84; O78 6.75 3.74 14.73; Si84 5.99 2.62 15.66; O113 5.29 3.59 16.91; O115 7.17 1.95 16.68; H116 7.37 0.58 15.02; H117 7.59 2.66 17.18", "the path's end": "Si60 5.92 0.15 13.40; O74 6.74 0.92 14.59; N77 4.43 2.40 14.92; O78 6.81 3.76 14.99; Si84 5.78 2.84 15.86; O113 5.26 3.99 17.00; O115 6.44 1.72 16.87; H116 6.98 0.35 15.33; H117 6.60 2.02 17.77"}, "notes_on_the_results": {"doubts": ["The path's start lies 0.41 eV above the adsorbed complex. No path up to it was converged, so a higher saddle may lie there."]}, "run_times": ["relaxations with the learned potential PET-MAD and D3(BJ) (114 atoms): 132 s on 8 vCPUs (AMD EPYC).", "r²SCAN+rVV10 relaxation in VASP, with the learned potential PET-MAD choosing the steps, 11 runs (114 to 117 atoms): 219 to 497 s each on 32 vCPUs (AMD EPYC, Intel Xeon).", "r²SCAN+rVV10 single point in VASP, after a rough start in RPBE, 16 runs (114 to 117 atoms): 170 to 738 s each on 32 vCPUs (AMD EPYC, Intel Xeon).", "search for the lowest product with the learned potential PET-MAD and D3(BJ) (117 atoms): 560 s on 16 vCPUs (Intel Xeon).", "search for the step's paths with the learned potential PET-MAD and D3(BJ) (117 atoms): 3,672 s on 16 vCPUs (Intel Xeon).", "starts for a second search with the learned potential PET-MAD and D3(BJ) (117 atoms): 541 s on 8 vCPUs (AMD EPYC).", "searches for saddles and their ends with a learned potential, and not DFT (117 atoms): 83 s on one shared H100.", "single points on a second search's paths with the learned potential PET-MAD and D3(BJ) (117 atoms): 148 s on 4 vCPUs (Intel Xeon).", "r²SCAN+rVV10 relaxation of a molecule in VASP, with the learned potential PET-MAD choosing the steps (3 atoms): 79 s on 8 vCPUs (AMD EPYC).", "r²SCAN+rVV10 single point of a molecule in VASP, after a rough start in RPBE (3 atoms): 91 s on 8 vCPUs (AMD EPYC).", "r²SCAN+rVV10 search for saddles and their ends in VASP, with the learned potential PET-MAD choosing the steps (117 atoms): 14,550 s on 32 vCPUs (Intel Xeon).", "first guesses at the step's saddles with the learned potential PET-MAD and D3(BJ) (117 atoms): 307 s on 16 vCPUs (AMD EPYC).", "relaxations with a learned potential, and not DFT (117 atoms): 81 s on one shared H100.", "checks of the proposed structures with the learned potential PET-MAD and D3(BJ) (117 atoms): 28 s on 8 vCPUs (Intel Xeon).", "rev-vdW-DF2 single point in VASP, after a rough start in RPBE, 6 runs (114 to 117 atoms): 108 to 442 s each on 16 vCPUs (AMD EPYC, Intel Xeon).", "RPBE single point in VASP, after a rough start in RPBE, 6 runs (114 to 117 atoms): 109 to 253 s each on 16 vCPUs (AMD EPYC, Intel Xeon).", "HSE06-D3(BJ) single point in VASP, after a rough start in RPBE, 6 runs (114 to 117 atoms): 247 to 583 s each on 32 vCPUs (AMD EPYC, Intel Xeon).", "rev-vdW-DF2 single point of a molecule in VASP, after a rough start in RPBE (3 atoms): 38 s on 8 vCPUs (Intel Xeon).", "RPBE single point of a molecule in VASP, after a rough start in RPBE (3 atoms): 19 s on 8 vCPUs (Intel Xeon).", "HSE06-D3(BJ) single point of a molecule in VASP, after a rough start in RPBE (3 atoms): 25 s on 8 vCPUs (Intel Xeon).", "r²SCAN+rVV10 force constants by finite differences in VASP, 5 runs (114 to 117 atoms): 2,368 to 6,584 s each on 32 vCPUs (AMD EPYC).", "r²SCAN+rVV10 force constants by finite differences in VASP (3 atoms): 425 s on 8 vCPUs (Intel Xeon)."]}